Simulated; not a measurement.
{"formula": "FeTa2S4", "space_group": "P-3m1", "property": "orbital make-up of the electronic states", "method": {"name": "r²SCAN+rVV10, with Löwdin's projections of the states", "program": "our DFT code", "known_error": "In our tests on 61 crystals, our DFT code and VASP agreed within 0.05 eV on a centre and 1 point on a share nine times in ten, but another choice of orbitals often changes a share by 10 to 60% of itself, and typically moves a centre by 0.1 eV, or by 0.3 for an early metal's d and 0.7 for a metal's p."}, "notes": ["Our DFT code projects the states on free atoms' orbitals, made orthogonal by Löwdin's method, and our own script averages over energy, so counts and shares are approximate.", "A shell's centre is the mean energy of the middle 80% of its filled states, over all its element's atoms, and its marks are the means around their 10% and 90% points. Its count includes its share of the bonds, so a formally empty shell has one too.", "Energies are from the Fermi level, and states are counted down to −12 eV, or −17 for Ta 5d and S 3p. A shell may have gaps between its marks, so its centre is a mean and needn't be a level. Weight in a distant band can pull a mark far out, and the centre too.", "Densities of states are of both spins, and are converged to about 5%, except beside narrow peaks and in dips. Those at the Fermi level are averaged over about 0.1 eV, so beside a steep edge they take in its tail.", "The rest of the states lies in shells that aren't named, such as most elements' outer s, or in no orbital, as between the atoms. Most metals' empty p shells aren't projected on, so their neighbours' counts and shares take in part of that weight.", "These states are calculated without spin–orbit coupling, which would split Ta 5d.", "The remaining notes are on the crystal's structure and ground state.", "Without a U, r²SCAN+rVV10 can turn an insulating sulfide or selenide with moments into a metal, as r²SCAN did GaV₄S₈ in our tests, though most such metals had no gap in HSE06 either.", "r²SCAN+rVV10 can give a metal moments that are too large, or that the real one lacks, and can choose the wrong order.", "r²SCAN puts the magnetic metals Cr, Fe and Co too low in energy beside many of their compounds, so this crystal's energy above the hull may be too high."], "values": {"filled_shells": {"Fe 3d": {"electrons_per_atom": 6.6, "centre_eV": -2.93, "lower_mark_eV": -5.8, "upper_mark_eV": -0.6}, "Ta 5d": {"electrons_per_atom": 4.0, "centre_eV": -3.49, "lower_mark_eV": null, "upper_mark_eV": -0.5}, "S 3p": {"electrons_per_atom": 4.5, "centre_eV": -4.53, "lower_mark_eV": -7.2, "upper_mark_eV": -2.0}}, "states_at_the_fermi_level_per_eV_per_atom": 0.3, "mean_states_per_eV_per_atom_in_ranges_from_the_fermi_level": {"−1.5 to 0 eV": 0.54, "−0.3 to 0 eV": 0.37, "0 to 0.3 eV": 0.27, "0 to 1.5 eV": 0.27}, "shares_at_the_fermi_level_percent": {"Ta 5d": 42, "Fe 3d": 38, "S 3p": 15, "the rest": 5}, "states_at_the_fermi_level_per_eV_per_atom_of_its_element": {"Fe 3d": 0.81, "Ta 5d": 0.44, "S 3p": 0.077}}, "structure": {"cell": {"a": 3.317, "c": 12.305}, "sites": [["Fe", "1a", 0, 0, 0], ["Ta", "2c", 0, 0, 0.2551], ["S", "2d", "1/3", "2/3", 0.1241], ["S", "2d", "1/3", "2/3", 0.38]], "relaxed_in": "r²SCAN+rVV10", "starting_structure": "a calculated one from the Alexandria database"}, "ground_state": {"method": "r²SCAN+rVV10", "program": "our DFT code", "energy_above_hull_meV_per_atom": 87, "magnetic_order": "antiferromagnetic"}, "notes_on_the_results": {"notes": ["Part of Ta 5d lies far down, among the s bands, which pull its lower mark down to −10.0 eV, so that isn't given as a value.", "Within 1.5 eV of the Fermi level the density of states, per eV and atom and averaged over about 0.1 eV, is highest (0.92) at −0.80 eV. It stays above half of that from −1.08 to −0.33 eV. Within 1.5 eV of the Fermi level it is lowest (0.093) at +0.75 eV."]}, "run_times": {"this_property": ["Our DFT code, r²SCAN+rVV10 single point with density of states (14 atoms, 432 k-points, 1,587-point k-mesh for the density of states, spin-polarised): 44 s on 16 vCPUs (AMD EPYC)."]}}